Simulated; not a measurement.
{"formula": "Li4TiSnO6", "space_group": "C2", "property": "orbital make-up of the electronic states", "method": {"name": "r²SCAN, with Löwdin's projections of the states", "program": "our DFT code", "known_error": "In our tests on 61 crystals, our DFT code and VASP agreed within 0.05 eV on a centre and 1 point on a share nine times in ten, but another choice of orbitals often changes a share by 10 to 60% of itself, and typically moves a centre by 0.1 eV, or by 0.3 for an early metal's d and 0.7 for a metal's p."}, "notes": ["Our DFT code projects the states on free atoms' orbitals, made orthogonal by Löwdin's method, and our own script averages over energy, so counts and shares are approximate.", "A shell's centre is the mean energy of the middle 80% of its filled states, over all its element's atoms, and its marks are the means around their 10% and 90% points. Its count includes its share of the bonds, so a formally empty shell has one too.", "What a shell has below the lowest energy that is counted, as in the 2s bands of N, O and F, is left out, so its count can be short.", "Energies are from the valence-band top, and states are counted down to −12 eV, or −17 for Sn 5s. A shell may have gaps between its marks, so its centre is a mean and needn't be a level. Weight in a distant band can pull a mark far out, and the centre too.", "The shares of the highest filled and the lowest empty state are means over any states that are degenerate with them. Those within 0.3 eV can differ, since a flatter band nearby can outweigh that state.", "The rest of the states lies in shells that aren't named, such as most elements' outer s, or in no orbital, as between the atoms. Most metals' empty p shells aren't projected on, so their neighbours' counts and shares take in part of that weight.", "These states are calculated without spin–orbit coupling, which would split Sn 5p.", "The remaining notes are on the crystal's structure and ground state.", "In a wide-gap oxide of Ti, V, Nb, Ta, Mo or W, the gap in r²SCAN is typically 0 to 15% below the measured edge of absorption, by our tests."], "structure": {"cell": {"a": 5.188, "b": 8.97, "c": 5.151, "beta": 109.72}, "sites": [["Li", "2a", 0, 0, 0], ["Li", "2a", 0, 0.3155, 0], ["Li", "2a", 0, 0.6757, 0], ["Li", "2b", 0, 0.1617, 0.5], ["Ti", "2b", 0, 0.8303, 0.5], ["Sn", "2b", 0, 0.495, 0.5], ["O", "4c", 0.2232, 0.6666, 0.7356], ["O", "4c", 0.2373, 0.8345, 0.2703], ["O", "4c", 0.2441, 0.9802, 0.7309]], "relaxed_in": "r²SCAN", "starting_structure": "a calculated one from the Open Quantum Materials Database"}, "values": {"filled_shells": {"Ti 3d": {"electrons_per_atom": 2.0, "centre_eV": -2.76, "lower_mark_eV": -4.4, "upper_mark_eV": -1.3}, "Sn 5s": {"electrons_per_atom": 0.6, "centre_eV": -5.89, "lower_mark_eV": -6.0, "upper_mark_eV": -4.6}, "Sn 5p": {"electrons_per_atom": 0.9, "centre_eV": -3.57, "lower_mark_eV": -4.1, "upper_mark_eV": -1.8}, "O 2p": {"electrons_per_atom": 5.1, "centre_eV": -1.73, "lower_mark_eV": -4.0, "upper_mark_eV": -0.3}}, "shares_within_0.3_eV_of_the_valence_band_top_percent": {"O 2p": 97, "Ti 3d": 1, "the rest": 2}, "shares_within_0.3_eV_of_the_conduction_band_bottom_percent": {"Ti 3d": 79, "O 2p": 12, "Sn 5s": 7, "the rest": 3}, "shares_of_the_highest_filled_state_percent": {"O 2p": 98, "the rest": 1}, "shares_of_the_lowest_empty_state_percent": {"Ti 3d": 76, "Sn 5s": 9, "O 2p": 7, "the rest": 8}}, "ground_state": {"method": "r²SCAN", "program": "our DFT code", "energy_above_hull_meV_per_atom": 31, "magnetic_order": "none"}, "run_times": {"this_property": ["Our DFT code, r²SCAN single point with density of states (12 atoms, 180 k-points, 2,028-point k-mesh for the density of states): 45 s on 16 vCPUs (Intel Xeon)."]}}